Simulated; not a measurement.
{"formula": "Ba3Y4O9", "space_group": "R32", "property": "core-level shift in X-ray photoemission", "of": {"line": "Ba 3d", "reference": "barium, in space group 229"}, "method": {"name": "r²SCAN without spin–orbit coupling, with a core electron taken out of one atom in a supercell of 64 atoms, and the valence electrons relaxed (ΔSCF). Our own script subtracts the reference crystal's result", "program": "VASP 6.6.1, with our DFT code and pydefect 0.10.1 for a charged supercell's images", "known_error": "In our tests on 16 lines of oxides with a gap, 11 shifts were 0.4 to 1.5 eV above the measured ones, by 1.1 on average, and the others, which were Ti's and those of the narrow-gap Bi₂O₂Se, were up to 0.8 below them."}, "notes": ["The hole leaves the supercell charged. The screening part includes a correction of +0.52 eV for its periodic images, with the electrons' permittivity of 3.9 to 4.0 that our DFT code gives in r²SCAN.", "Counted from the valence band's top, as the known error's measurements of such crystals are too, a shift tells as much of that top as of the atom's charge. Counted from the Fermi level, as most spectra are, the line would lie higher by up to that top's real distance from the conduction band. The top is r²SCAN's, whose error differs between kinds of state, so a small shift between two crystals with unlike tops may be the functional's.", "The sites of Ba are numbered as the structure lists them, and a value without a site is the mean over its atoms.", "A positive shift is a higher binding energy than the reference's. The initial-state part is from the level's depth in the ground state, and the screening part is positive where the hole is screened less well than in the reference. Satellites, vibrations and surfaces are left out.", "The level's depth is from the crystal's own cell, and the screening part from two runs of the supercell with the same settings, with the hole and without. There the hole's atom is a species of its own, and the others may have softer PAW files.", "The reference was calculated at its measured structure.", "The remaining notes are on the crystal's structure and ground state.", "The gap in r²SCAN is typically 20 to 30% too narrow, by our tests."], "values": {"binding_energy_from_the_valence_band_top_eV": 778.38, "binding_energy_shift_eV": -2.12, "initial_state_part_eV": -3.9, "screening_part_eV": 1.78, "binding_energy_from_the_valence_band_top_by_site_eV": {"Ba1": 778.55, "Ba2": 778.3}, "binding_energy_shift_by_site_eV": {"Ba1": -1.95, "Ba2": -2.2}, "initial_state_part_by_site_eV": {"Ba1": -3.76, "Ba2": -3.97}, "screening_part_by_site_eV": {"Ba1": 1.81, "Ba2": 1.77}, "counted_from": "the valence band's top", "reference_counted_from": "the Fermi level"}, "structure": {"cell": {"a": 6.096, "c": 25.438}, "sites": [["Ba", "3a", 0, 0, 0], ["Ba", "6c", 0, 0, 0.4169], ["Y", "6c", 0, 0, 0.1565], ["Y", "6c", 0, 0, 0.2819], ["O", "9d", 0.4357, 0, 0], ["O", "18f", 0.0138, 0.5694, 0.4437]], "relaxed_in": "r²SCAN", "starting_structure": "a calculated one from the Materials Project"}, "ground_state": {"method": "r²SCAN", "program": "our DFT code", "energy_above_hull_meV_per_atom": 24, "magnetic_order": "none"}, "notes_on_the_results": {"notes": ["The remaining notes are on the crystal's structure and ground state.", "The crystal's relaxation began in space group R3 with 16 atoms in the primitive cell, and ended within 0.03 Å of the higher symmetry of space group R32."]}, "run_times": {"this_property": ["Our DFT code, r²SCAN DFPT permittivity and Born charges with their ground state (16 atoms, 32 k-points, 144-point k-mesh for the field's response in a reduced basis): 90 s on 16 vCPUs (AMD EPYC).", "pydefect, image-charge correction: 1 s on 4 vCPUs (Intel Xeon).", "Its runs, timed or not, include those on its reference."]}}